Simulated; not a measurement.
{"formula": "MnNiCuGa", "space_group": "F-43m", "property": "plasma frequency and Fermi velocity", "method": {"name": "r²SCAN", "program": "The DFT code and BoltzTraP2 26.3.1", "known_error": "In our tests on 28 metals, its plasma frequencies missed the measured ones by 13% in the median and were mostly too high, most of all in the magnets Fe and FeSn, at 1.7 and 2.6 times the measured."}, "notes": ["BoltzTraP2 interpolated the bands from 145 irreducible k-points. The sums over the Fermi surface are at 300 K, without spin–orbit coupling. The plasma frequency is Drude's, unscreened. All electrons are taken to have one mean free path λ, which isn't calculated. Correlations that make electrons heavier are left out.", "These are the figures of the magnetic order that is given, and can change much with that order.", "The remaining notes are on the crystal's structure and ground state.", "r²SCAN can give a metal moments that are too large, or that the real one lacks, and can choose the wrong order."], "values": {"plasma_frequency_eV": 6.82, "rms_fermi_velocity_1e5_m_per_s": 7.17, "resistivity_times_mean_free_path_1e-16_ohm_m2": 8.22, "spin_polarisation_of_current_percent": 53}, "structure": {"cell": {"a": 5.835}, "sites": [["Mn", "4a", 0, 0, 0], ["Ni", "4c", 0.25, 0.25, 0.25], ["Cu", "4d", 0.75, 0.75, 0.75], ["Ga", "4b", 0.5, 0.5, 0.5]], "relaxed_in": "r²SCAN", "starting_structure": "a calculated one from the Open Quantum Materials Database"}, "ground_state": {"method": "r²SCAN", "program": "dft", "energy_above_hull_meV_per_atom": 41, "magnetic_order": "ferromagnetic"}, "notes_on_the_results": {"notes": ["The mean plasma frequency is 5.96 eV for the majority spin and 3.31 eV for the minority spin, which add in squares. In these sums the two spins have 0.17 and 0.26 states per eV and atom, with root-mean-square velocities of 9.88 and 4.51 × 10⁵ m/s. With one relaxation time, the current's spin polarisation is 53%, in favour of the majority spin."]}, "run_times": {"this_property": ["r²SCAN single point with band energies, 3 runs (4 atoms, 16×16×16 k-mesh, spin-polarised): from 37 s (bands at 56 k-points) to 77 s (bands at 320 k-points) on 4 vCPUs (Intel Xeon), summing to 2.5 min.", "BoltzTraP2, band interpolation and Boltzmann transport, 2 runs (4 atoms, 7 bands): 16 s (56 irreducible k-points) and 16 s (145 irreducible k-points) on 4 vCPUs (AMD EPYC).", "Together these used 12 vCPU-minutes."]}}